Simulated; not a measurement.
{"series": "Ions by the loss of F from MoHₙF4, in the gas", "what_changes": "the number of H ligands, n", "about": "These values are gathered from the members' own records, and the series may have further members that aren't given here. A pair of members is compared in the methods that have both. The methods disagree on it if two put it in opposite orders, each by more than any stated margin, and it's otherwise too close to tell if one is within that margin. Signs are counted likewise. A percentage is null where the mean size is within the margin. Agreement between methods doesn't show that they're right.", "quantities": [{"quantity": "the threshold at 0 K of dissociative attachment, with the electron on what is lost, in eV", "methods_and_checks": ["A threshold is the least energy that an electron has to bring for the parts at rest, with no barrier or resonance calculated, and a negative one means that the step gives out energy. Single points in PySCF, in a triple-zeta basis with diffuse functions (quadruple zeta for CCSD(T)), on ωB97X-D3(BJ) structures, with a shared spin–orbit shift and, unless the value is vertical, zero-point energy. A member may never have been made. Each ion has the lowest form that any start reached. Other isomers weren't searched for, and may lie lower. Thresholds of attachment aren't checked against measurements."], "members": [{"member": "e⁻ + MoF4 → MoF3 + F⁻", "ωB97M-V": 1.15, "PBE0-D3(BJ)": 1.22, "r²SCAN-D4": 1.42, "B2GP-PLYP-D3(BJ)": 1.16, "CCSD(T)": 1.11}, {"member": "e⁻ + MoHF4 → MoHF3 + F⁻", "ωB97M-V": 0.45, "PBE0-D3(BJ)": 0.52, "r²SCAN-D4": 0.82, "B2GP-PLYP-D3(BJ)": 0.48, "CCSD(T)": 0.49}, {"member": "e⁻ + MoH2F4 → MoH2F3 + F⁻", "ωB97M-V": 0.23, "PBE0-D3(BJ)": 0.34, "r²SCAN-D4": 0.74, "B2GP-PLYP-D3(BJ)": 0.31, "CCSD(T)": 0.31}], "agreement": {"margin": 0.05, "all methods": {"on_each_member's_sign": {"agree": 3, "disagree": 0}, "on_each_pair's_order": {"agree": 3, "disagree": 0}}, "PBE0-D3(BJ) against ωB97M-V": {"on_each_member's_sign": {"agree": 3, "disagree": 0}, "on_each_pair's_order": {"agree": 3, "disagree": 0}, "mean_difference": 0.0833, "mean_absolute_difference_as_percent_of_the_mean_size": 13.7, "mean_absolute_difference_in_changes_between_members_as_percent_of_their_mean_size": 4.3}, "r²SCAN-D4 against ωB97M-V": {"on_each_member's_sign": {"agree": 3, "disagree": 0}, "on_each_pair's_order": {"agree": 3, "disagree": 0}, "mean_difference": 0.383, "mean_absolute_difference_as_percent_of_the_mean_size": 62.8, "mean_absolute_difference_in_changes_between_members_as_percent_of_their_mean_size": 26.1}, "B2GP-PLYP-D3(BJ) against ωB97M-V": {"on_each_member's_sign": {"agree": 3, "disagree": 0}, "on_each_pair's_order": {"agree": 3, "disagree": 0}, "mean_difference": 0.04, "mean_absolute_difference_as_percent_of_the_mean_size": 6.6, "mean_absolute_difference_in_changes_between_members_as_percent_of_their_mean_size": 7.6}, "CCSD(T) against ωB97M-V": {"on_each_member's_sign": {"agree": 3, "disagree": 0}, "on_each_pair's_order": {"agree": 3, "disagree": 0}, "mean_difference": 0.0267, "mean_absolute_difference_as_percent_of_the_mean_size": 8.7, "mean_absolute_difference_in_changes_between_members_as_percent_of_their_mean_size": 13.0}}}, {"quantity": "the threshold at 0 K of dissociative ionisation, in eV", "methods_and_checks": ["A threshold is the least energy that an electron has to bring for the parts at rest, with no barrier or resonance calculated, and a negative one means that the step gives out energy. Single points in PySCF, in a triple-zeta basis with diffuse functions (quadruple zeta for CCSD(T)), on ωB97X-D3(BJ) structures, with a shared spin–orbit shift and, unless the value is vertical, zero-point energy. A member may never have been made. Each ion has the lowest form that any start reached. Other isomers weren't searched for, and may lie lower. The check that follows covers only the members that are marked as within it. On 16 measured thresholds of dissociative ionisation (of halomethanes, three hydrides and three carbonyls), ωB97M-V is off by a mean of 0.25 eV (2.1%), which passes the limit of 3% that was set beforehand, as do its trends."], "members": [{"member": "e⁻ + MoF4 → MoF3⁺ + F + 2 e⁻", "ωB97M-V": 14.03, "PBE0-D3(BJ)": 13.97, "r²SCAN-D4": 14.02, "B2GP-PLYP-D3(BJ)": 14.01, "CCSD(T)": 14.01}, {"member": "e⁻ + MoHF4 → MoHF3⁺ + F + 2 e⁻", "ωB97M-V": 13.35, "PBE0-D3(BJ)": 13.27, "r²SCAN-D4": 13.44, "B2GP-PLYP-D3(BJ)": 13.33, "CCSD(T)": 13.38}, {"member": "e⁻ + MoH2F4 → MoH2F3⁺ (rearranged) + F + 2 e⁻", "note": "MoH2F3⁺ has 1 new H–H contact at a bonding distance (0.79 Å). So this value isn't comparable with an intact ion's.", "ωB97M-V": 12.34, "PBE0-D3(BJ)": 12.31, "r²SCAN-D4": 12.79, "B2GP-PLYP-D3(BJ)": 12.4, "CCSD(T)": 12.52}], "agreement": {"margin": 0.05, "all methods": {"on_each_member's_sign": {"agree": 3, "disagree": 0}, "on_each_pair's_order": {"agree": 3, "disagree": 0}}, "PBE0-D3(BJ) against ωB97M-V": {"on_each_member's_sign": {"agree": 3, "disagree": 0}, "on_each_pair's_order": {"agree": 3, "disagree": 0}, "mean_difference": -0.0567, "mean_absolute_difference_as_percent_of_the_mean_size": 0.4, "mean_absolute_difference_in_changes_between_members_as_percent_of_their_mean_size": 3.0}, "r²SCAN-D4 against ωB97M-V": {"on_each_member's_sign": {"agree": 3, "disagree": 0}, "on_each_pair's_order": {"agree": 3, "disagree": 0}, "mean_difference": 0.177, "mean_absolute_difference_as_percent_of_the_mean_size": 1.4, "mean_absolute_difference_in_changes_between_members_as_percent_of_their_mean_size": 27.2}, "B2GP-PLYP-D3(BJ) against ωB97M-V": {"on_each_member's_sign": {"agree": 3, "disagree": 0}, "on_each_pair's_order": {"agree": 3, "disagree": 0}, "mean_difference": 0.00667, "mean_absolute_difference_as_percent_of_the_mean_size": 0.3, "mean_absolute_difference_in_changes_between_members_as_percent_of_their_mean_size": 4.7}, "CCSD(T) against ωB97M-V": {"on_each_member's_sign": {"agree": 3, "disagree": 0}, "on_each_pair's_order": {"agree": 3, "disagree": 0}, "mean_difference": 0.0633, "mean_absolute_difference_as_percent_of_the_mean_size": 0.6, "mean_absolute_difference_in_changes_between_members_as_percent_of_their_mean_size": 11.8}}}, {"quantity": "the threshold at 0 K of dissociative attachment, with the electron on what remains, in eV", "methods_and_checks": ["A threshold is the least energy that an electron has to bring for the parts at rest, with no barrier or resonance calculated, and a negative one means that the step gives out energy. Single points in PySCF, in a triple-zeta basis with diffuse functions (quadruple zeta for CCSD(T)), on ωB97X-D3(BJ) structures, with a shared spin–orbit shift and, unless the value is vertical, zero-point energy. A member may never have been made. Each ion has the lowest form that any start reached. Other isomers weren't searched for, and may lie lower. Thresholds of attachment aren't checked against measurements."], "members": [{"member": "e⁻ + MoF4 → MoF3⁻ + F", "note": "The triplet of MoF3⁻ lies too close to its quintet to be sure of its spin.", "ωB97M-V": 3.3, "PBE0-D3(BJ)": 3.24, "r²SCAN-D4": 3.53, "B2GP-PLYP-D3(BJ)": 3.29, "CCSD(T)": 3.18}, {"member": "e⁻ + MoHF4 → MoHF3⁻ + F", "ωB97M-V": 2.3, "PBE0-D3(BJ)": 2.34, "r²SCAN-D4": 2.8, "B2GP-PLYP-D3(BJ)": 2.4, "CCSD(T)": 2.33}, {"member": "e⁻ + MoH2F4 → MoH2F3⁻ + F", "note": "CCSD(T) is unsure, since its triples move it by 0.63 eV for this value.", "ωB97M-V": 1.34, "PBE0-D3(BJ)": 1.47, "r²SCAN-D4": 1.98, "B2GP-PLYP-D3(BJ)": 1.5, "CCSD(T)": 1.44}], "agreement": {"margin": 0.05, "all methods": {"on_each_member's_sign": {"agree": 3, "disagree": 0}, "on_each_pair's_order": {"agree": 3, "disagree": 0}}, "PBE0-D3(BJ) against ωB97M-V": {"on_each_member's_sign": {"agree": 3, "disagree": 0}, "on_each_pair's_order": {"agree": 3, "disagree": 0}, "mean_difference": 0.0367, "mean_absolute_difference_as_percent_of_the_mean_size": 3.3, "mean_absolute_difference_in_changes_between_members_as_percent_of_their_mean_size": 9.7}, "r²SCAN-D4 against ωB97M-V": {"on_each_member's_sign": {"agree": 3, "disagree": 0}, "on_each_pair's_order": {"agree": 3, "disagree": 0}, "mean_difference": 0.457, "mean_absolute_difference_as_percent_of_the_mean_size": 19.7, "mean_absolute_difference_in_changes_between_members_as_percent_of_their_mean_size": 20.9}, "B2GP-PLYP-D3(BJ) against ωB97M-V": {"on_each_member's_sign": {"agree": 3, "disagree": 0}, "on_each_pair's_order": {"agree": 3, "disagree": 0}, "mean_difference": 0.0833, "mean_absolute_difference_as_percent_of_the_mean_size": 3.9, "mean_absolute_difference_in_changes_between_members_as_percent_of_their_mean_size": 8.7}, "CCSD(T) against ωB97M-V": {"on_each_member's_sign": {"agree": 3, "disagree": 0}, "on_each_pair's_order": {"agree": 3, "disagree": 0}, "mean_difference": 0.00333, "mean_absolute_difference_as_percent_of_the_mean_size": 3.6, "mean_absolute_difference_in_changes_between_members_as_percent_of_their_mean_size": 11.2}}}]}